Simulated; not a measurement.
{"film": "amorphous InGaZnO₄ of low density (4.75 g/cm³)", "defect": "one H in an oxygen vacancy", "method": "Plane-wave PAW DFT in VASP 6.6.1, with the potentials In_d, Ga_d_GW, Zn, O and H, at 450 eV, in a periodic amorphous cell of about 72 metal atoms, made self-consistent at the one k-point (¼, ¼, ¼). Each run begins with a rough one in PBEsol, which in a charged cell gives a BRMIX warning, as it starts from neutral atoms. Every run is a single point at a structure that r²SCAN relaxed in our DFT code, in a cell that a learned potential had quenched. A defect's structure is a minimum from a search about one site. It needn't be the lowest there, nor its charge the stable one. The cell has one defect for about 100 O, and a uniform background cancels any charge. Its O are matched to the perfect film's by the least movement, which also names any vacant site, and a distance from the defect is from the nearest of that site and its H. r²SCAN and LAK are meta-GGAs, and HSE06 is a screened hybrid. A hyperfine coupling, as ESR or ENDOR sees it, is between the cell's one unpaired electron and a nucleus, with the atoms at rest, scalar relativity and no spin–orbit coupling. It has an isotropic (Fermi contact) part and a dipolar one, and its principal values include both. The core's polarisation is included for O, and left out for the metals. The nuclear g-factors are 5.586 for ¹H, −0.758 for ¹⁷O, 1.231 for ¹¹⁵In, 1.344 for ⁶⁹Ga and 0.350 for ⁶⁷Zn, from PySCF's table. An atom's spin is that within its own sphere, so the atoms' spins add up to less than one, and H's small sphere holds only about 37% of a neutral H atom's. The spread is the share of the atoms over which the spin lies, by the participation ratio of their spins' sizes. The pattern's standard deviation is that in field of all the ESR lines together, resolved splittings included, from the couplings of all the cell's In, Ga and H, taken as those isotopes, over all directions, at a g of 2 and in a much greater field. It isn't one line's width, and where one nucleus gives most of it, ESR may see separate lines. In, Ga and Zn count as bonded to O within 2.65, 2.35 and 2.5 Å, and to H within 2.45, 2.2 and 2.25, and H to O within 1.3.", "film's_making": "The film is modelled by 8 cubic, periodic and stoichiometric cells of 168 atoms, with no surface and no hydrogen of their own. A learned potential cooled each from a melt, at 10 K/ps from 1,900 to 700 K, in a swollen box that it then released, which left it less dense, with wider voids. r²SCAN relaxed the cells to zero pressure, though a cube keeps a shear stress of about 1 GPa, and aged them: it put a vacancy (neutral, and +2) or a proton at each O, or a hydride beside each metal atom, relaxed, undid that and relaxed again, and kept any form that was over 0.04 eV lower with no O–O or metal–metal bond. A wider search can still find lower ones. A sputtered or ALD film isn't made so, and its structure may differ.", "known_errors": "Such a form is almost never the stable one, and many sites have none. Of about 2,100, 99% lay over the mean of the two neighbouring charges in HSE06, and a neutral H atom by 1.7 to 3.2 eV. In eight small radicals in r²SCAN, each element's largest principal values were on average within 3% of those of PySCF with all electrons. In another, whose spin lies in a p orbital of O, r²SCAN's isotropic part there was 50% too large, and HSE06's 4%. At a Zn with spin in its d shell, the core's term that is left out can exceed the isotropic coupling. In six defects' cells in r²SCAN, four k-points moved the largest isotropic coupling by at most 3%, though in three the gap closed, so a larger cell, which wasn't tried, might not hold the electron so. LAK's and HSE06's values are at r²SCAN's structure, and would differ at their own. No second code has repeated a film.", "lab_check": "Against the largest principal values at ten nuclei, of interstitial Zn in ZnSe, H in CaF₂, muonium in MgO and the radicals ZnH, GaO and InO, HSE06's median miss was 5%, with eight within 30%, which passes our bars of 15% and three quarters. r²SCAN's was 5%, and LAK's 6%. But the only Ga and In among them, in GaO and InO, were 46 and 68% too small in HSE06, 30 and 44% in r²SCAN, and 10 and 12% in LAK. We found no measured coupling of a vacancy, or in a film.", "series": "Hyperfine couplings: single H atoms in oxygen vacancies in amorphous InGaZnO₄ of low density (4.75 g/cm³)", "cell": {"name": "cell 4, site 166", "atoms_with_no_defect": "In24 Ga24 Zn24 O96", "side_Å": 13.71, "film's_density_g/cm³": 4.75}, "charge": "0", "hydrogen_is": "H on metal", "metals_about_the_vacant_site_in_the_perfect_film": "GaZn3", "atoms_within_4_Å_of_the_defect_or_described_below,_by_their_numbers_in_this_cell,_xyz_in_Å": "the vacant site: -0.19 -0.29 -0.74; H 167: 0.00 0.00 0.00; Ga 43: 0.96 0.86 -0.96; Zn 63: 0.25 -1.68 0.38; Zn 49: -0.39 -1.20 -2.75; O 139: 0.66 0.37 -2.71; O 108: -1.01 -2.50 -0.98; O 151: 2.68 0.64 -0.37; O 81: -0.38 2.34 1.53; O 80: -2.57 0.11 1.29; O 94: -0.35 -1.98 2.13; O 163: 0.86 2.64 -1.37; O 130: 2.14 -2.33 0.19; O 113: 1.16 -2.38 -2.81; Zn 60: -1.63 -0.70 2.72; Zn 69: -2.29 2.06 1.25; Ga 32: 0.05 3.52 0.07; O 120: -1.91 3.13 -0.48; O 164: -1.83 -1.38 -3.93; In 19: 0.42 -3.90 -1.64; Zn 58: -3.00 -2.86 -0.90; Ga 47: -3.91 -0.37 0.19; In 16: 0.65 2.22 -3.63; In 17: -5.47 -5.28 -0.37; O 125: -5.74 -0.52 0.43", "about_this_form": ["A wider search in r²SCAN has since found a lower form at this site and charge."], "electrons": "one more than O²⁻, OH⁻, H⁻ and H₂ need", "spin's_spread": {"r²SCAN": 0.038, "LAK": 0.04, "HSE06": 0.033}, "atom_with_the_most_spin_in_its_sphere": {"r²SCAN": "Ga 47", "LAK": "Ga 47", "HSE06": "Ga 47"}, "nuclei,_which_are_any_H_and_the_atoms_with_the_most_spin_or_contact_density": [{"nucleus": "¹H of atom 167", "neighbours_(and_how_many_O_each_metal_has)": "Ga at 1.61 Å (3 O), Zn at 1.74 Å (3 O); nearest O at 2.77 and 2.81 Å", "spin_in_s,_p_and_d": {"r²SCAN": "0.001 0.000 0.000", "LAK": "0.001 0.000 0.000", "HSE06": "0.001 0.000 0.000"}, "isotropic_coupling_MHz": {"r²SCAN": 2.6, "LAK": 2.4, "HSE06": 2.0}, "principal_values_MHz": {"r²SCAN": [1.4, 1.8, 4.6], "LAK": [1.2, 1.7, 4.4], "HSE06": [0.7, 1.1, 4.2]}}, {"nucleus": "⁶⁹Ga of atom 47", "neighbours": "O at 1.80, 1.85 and 1.90 Å; nearest metal Zn at 2.87 Å", "from_the_defect_Å": 3.84, "in_the_perfect_film": "O at 1.81, 1.83, 1.85 and 1.93 Å; nearest metal Zn at 2.92 Å", "moved_from_there_Å": 1.64, "spin_in_s,_p_and_d": {"r²SCAN": "0.087 0.095 0.014", "LAK": "0.088 0.091 0.013", "HSE06": "0.095 0.103 0.016"}, "isotropic_coupling_MHz": {"r²SCAN": 1666, "LAK": 1703, "HSE06": 1786}, "principal_values_MHz": {"r²SCAN": [1600, 1607, 1790], "LAK": [1636, 1640, 1833], "HSE06": [1715, 1721, 1921]}}, {"nucleus": "¹⁷O of atom 80", "neighbours_(and_how_many_O_each_metal_has)": "Ga at 1.80 Å (3 O), Zn at 1.89 Å (4 O), Zn at 1.96 Å (4 O)", "from_the_defect_Å": 2.88, "in_the_perfect_film": "Ga at 1.81 Å (4 O), Zn at 1.92 Å (4 O), Zn at 1.92 Å (4 O)", "moved_from_there_Å": 0.33, "spin_in_s,_p_and_d": {"r²SCAN": "0.007 0.080 0.000", "LAK": "0.008 0.084 0.000", "HSE06": "0.008 0.077 0.000"}, "isotropic_coupling_MHz": {"r²SCAN": -63.3, "LAK": -66.8, "HSE06": -64.0}, "principal_values_MHz": {"r²SCAN": [-46.7, -47.5, -95.8], "LAK": [-51.0, -51.7, -97.7], "HSE06": [-47.9, -48.7, -95.5]}}, {"nucleus": "⁶⁷Zn of atom 58", "neighbours": "O at 1.92, 1.97 and 2.03 Å; nearest metal Ga at 2.87 Å", "from_the_defect_Å": 3.82, "in_the_perfect_film": "O at 1.86, 1.87 and 1.96 Å; nearest metal In at 3.34 Å", "moved_from_there_Å": 0.7, "spin_in_s,_p_and_d": {"r²SCAN": "0.029 0.033 0.017", "LAK": "0.027 0.033 0.017", "HSE06": "0.033 0.036 0.015"}, "isotropic_coupling_MHz": {"r²SCAN": 130, "LAK": 116, "HSE06": 139}, "principal_values_MHz": {"r²SCAN": [120, 124, 145], "LAK": [106, 110, 132], "HSE06": [129, 133, 155]}}, {"nucleus": "¹⁷O of atom 125", "neighbours_(and_how_many_O_each_metal_has)": "Ga at 1.85 Å (3 O), In at 2.05 Å (5 O), In at 2.14 Å (5 O)", "from_the_defect_Å": 5.68, "in_the_perfect_film": "Ga at 1.85 Å (4 O), In at 2.05 Å (5 O), In at 2.16 Å (5 O)", "moved_from_there_Å": 0.99, "spin_in_s,_p_and_d": {"r²SCAN": "0.007 0.043 0.000", "LAK": "0.007 0.047 0.000", "HSE06": "0.007 0.044 0.000"}, "isotropic_coupling_MHz": {"r²SCAN": -60.7, "LAK": -62.2, "HSE06": -61.5}, "principal_values_MHz": {"r²SCAN": [-51.5, -52.0, -78.5], "LAK": [-53.3, -53.3, -79.8], "HSE06": [-52.0, -52.6, -80.0]}}, {"nucleus": "¹¹⁵In of atom 19", "neighbours": "O at 2.06, 2.07, 2.08 and 2.10 Å; nearest metal Zn at 3.01 Å", "from_the_defect_Å": 3.78, "in_the_perfect_film": "O at 2.03, 2.06, 2.07 and 2.09 Å; nearest metal Zn at 3.02 Å", "moved_from_there_Å": 0.16, "spin_in_s,_p_and_d": {"r²SCAN": "0.006 0.003 0.000", "LAK": "0.006 0.004 0.000", "HSE06": "0.005 0.003 0.000"}, "isotropic_coupling_MHz": {"r²SCAN": 201, "LAK": 175, "HSE06": 151}, "principal_values_MHz": {"r²SCAN": [197, 197, 208], "LAK": [171, 171, 183], "HSE06": [147, 148, 159]}}, {"nucleus": "¹¹⁵In of atom 17", "neighbours": "O at 2.10, 2.11, 2.15, 2.19 and 2.22 Å; nearest metal Ga at 3.01 Å", "from_the_defect_Å": 7.28, "in_the_perfect_film": "O at 2.10, 2.12, 2.14, 2.17 and 2.21 Å; nearest metal Ga at 3.04 Å", "moved_from_there_Å": 0.12, "spin_in_s,_p_and_d": {"r²SCAN": "0.003 0.001 0.000", "LAK": "0.003 0.002 0.000", "HSE06": "0.003 0.001 0.000"}, "isotropic_coupling_MHz": {"r²SCAN": 108, "LAK": 94, "HSE06": 89}, "principal_values_MHz": {"r²SCAN": [106, 106, 113], "LAK": [92, 92, 99], "HSE06": [87, 87, 94]}}], "ESR_pattern's_standard_deviation_mT": {"whole": {"r²SCAN": 72.5, "LAK": 72.3, "HSE06": 74.8}, "without_the_nucleus_that_adds_most": {"r²SCAN": 28.6, "LAK": 24.3, "HSE06": 22.2}}, "run_times": ["r²SCAN single point with spin, and hyperfine couplings, in VASP (168 atoms): 3,580 s on 16 vCPUs (AMD EPYC).", "LAK single point with spin, and hyperfine couplings, in VASP (168 atoms): 3,215 s on 16 vCPUs (AMD EPYC).", "HSE06 single point with spin, and hyperfine couplings, in VASP (168 atoms): 3,647 s on 32 vCPUs (AMD EPYC)."]}